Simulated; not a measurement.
{"formula": "La2Y7", "space_group": "P-31m", "property": "a calculation that gave no result", "of": {"calculation": "a calculation of field gradients", "settings": {"element": "La", "spin_orbit": false}}, "method": {"name": "a calculation of field gradients, for the crystal as relaxed in r²SCAN", "program": "dft"}, "notes": ["The remaining notes are on the crystal's structure and ground state.", "r²SCAN can give a metal moments that are too large, or that the real one lacks, and can choose the wrong order."], "caution": "The crystal's structure or ground state is in some doubt; see the notes after the results.", "structure": {"cell": {"a": 6.345, "c": 8.937}, "sites": [["La", "2c", "1/3", "2/3", 0], ["Y", "1a", 0, 0, 0], ["Y", "6k", 0.3338, 0, 0.3359]], "relaxed_in": "r²SCAN", "starting_structure": "a calculated one from the Alexandria database"}, "ground_state": {"method": "r²SCAN", "program": "dft", "energy_above_hull_meV_per_atom": 45, "magnetic_order": "ferromagnetic", "kind_of_order_is_decided_in_this_method": false}, "notes_on_the_results": {"notes": ["The electrons settled in another state when they were calculated again.", "The remaining notes are on the crystal's structure and ground state.", "The magnetic order is undecided, since a rougher run with opposed spins, which are slight within the atomic spheres, ended near or below parallel spins and wasn't followed up.", "In its magnetic order, a distortion shifts atoms by up to 0.02 Å, which is averaged out in the structure that is given."]}, "run_times": {"this_calculation": ["r²SCAN single point with electric field gradients, 3 runs (9 atoms, spin-polarised): from 3.1 min (700 k-points) to 5.9 min (1,296 k-points) on 16 vCPUs (AMD EPYC), summing to 14 min."]}}